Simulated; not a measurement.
{"formula": "WMo3Te2Se6", "space_group": "P-6m2", "property": "band gap", "method": {"name": "HSE06, without phonons or spin–orbit coupling, but for the values that name the coupling", "program": "dft", "known_error": "In our tests on 27 semiconductors to which it gave under 1 eV, HSE06 missed the measured gap by 0.2 eV on average."}, "notes": ["The change that spin–orbit coupling makes to the gap is from HSE06 made self-consistent with it.", "In our tests on 16 gaps under 4 eV, HSE06 with the coupling was 0.2 eV narrower than measured on average, and it can be 1 eV narrower in an ionic crystal."], "caution": "The crystal's structure or ground state is in some doubt; see the notes after the results.", "values": {"band_gap_eV": 0.89, "gap_type": "direct", "valence_top_at": "K", "conduction_bottom_at": "K", "least_direct_gap_eV": 0.89, "band_gap_with_spin_orbit_eV": 0.58, "least_direct_gap_with_spin_orbit_eV": 0.58}, "structure": {"cell": {"a": 3.362, "c": 26.747}, "sites": [["W", "1a", 0, 0, 0], ["Mo", "1b", 0, 0, 0.5], ["Mo", "2h", "1/3", "2/3", 0.2572], ["Te", "2h", "1/3", "2/3", 0.07], ["Se", "2g", 0, 0, 0.1959], ["Se", "2g", 0, 0, 0.3184], ["Se", "2h", "1/3", "2/3", 0.4387]], "relaxed_in": "r²SCAN+rVV10", "starting_structure": "a calculated one from the Alexandria database"}, "ground_state": {"method": "r²SCAN+rVV10", "program": "dft", "energy_above_hull_meV_per_atom": 44, "band_gap_eV": 0.62, "band_gap_with_spin_orbit_eV": 0.4, "magnetic_order": "none"}, "notes_on_the_results": {"notes": ["The remaining notes are on the crystal's structure and ground state.", "Another structure of this formula, one from the Materials Project in space group P-6m2 too but with its atoms arranged differently, lies 20 meV per atom below the crystal."]}, "run_times": {"this_property": ["HSE06 single point with band energies, 2 runs (12 atoms): 13 s (25 k-points, bands at 1 k-point) and 45 s (64 k-points, bands at 5 k-points) on 16 vCPUs (AMD EPYC).", "HSE06 single point (12 atoms, 64 k-points): 35 s on 16 vCPUs (AMD EPYC).", "HSE06+SOC single point with band energies (12 atoms, 25 k-points, bands at 1 k-point): 64 s on 32 vCPUs (AMD EPYC).", "Together these used 59 vCPU-minutes."]}}